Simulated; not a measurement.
{"formula": "CrGeNbO6", "space_group": "P4_2nm", "property": "Bader charges", "method": {"name": "r²SCAN+U (U = 1 eV on Cr), with Bader's analysis of the density", "program": "our DFT code", "known_error": "In our tests on over 100 crystals, our DFT code's and VASP's mean charges of an element differed by 0.01 e in the median, and by about 0.3 e at most, in perchlorates, where our DFT code's match a calculation with all the electrons."}, "notes": ["A Bader charge is not an oxidation state: in a salt it's usually smaller, and in an alloy it also counts how the atoms share the space.", "Our own script averages the atoms' charges, and gives any maximum of the density on a bond between two like atoms of a non-metal or metalloid to those atoms.", "The remaining notes are on the crystal's structure and ground state.", "In our tests on oxides, the gap in r²SCAN with a U missed measured ones by 0.5 eV on average, and was about as often too wide as too narrow.", "r²SCAN+U can choose the wrong magnetic order, or give one to a crystal that really has none."], "structure": {"cell": {"a": 4.577, "c": 8.903}, "sites": [["Cr", "2a", 0, 0, 0], ["Ge", "2a", 0, 0, 0.3323], ["Nb", "2a", 0, 0, 0.6701], ["O", "4c", 0.1901, 0.1901, 0.1723], ["O", "4c", 0.1913, 0.1913, 0.4929], ["O", "4c", 0.2053, 0.2053, 0.8294]], "relaxed_in": "r²SCAN+U (U = 1 eV on Cr)", "starting_structure": "a calculated one from the Alexandria database"}, "values": {"mean_charges_e": {"Cr": 1.93, "Ge": 2.58, "Nb": 2.92, "O": -1.24}, "mean_basin_volumes_Å3": {"Cr": 7.8, "Ge": 6.0, "Nb": 8.8, "O": 11.8}}, "ground_state": {"method": "r²SCAN+U", "program": "our DFT code", "energy_above_hull_meV_per_atom": 22, "magnetic_order": "antiferromagnetic"}, "run_times": {"this_property": ["Our DFT code, r²SCAN+U single point with Bader charges (18 atoms, 192 k-points, spin-polarised): 27 s on 16 vCPUs (AMD EPYC)."]}}